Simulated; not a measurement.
{"formula": "TlNiMnSe3", "space_group": "P2_1/m", "property": "plasma frequency and Fermi velocity", "method": {"name": "r²SCAN", "program": "The DFT code and BoltzTraP2 26.3.1", "known_error": "In our tests on 28 metals, its plasma frequencies missed the measured ones by 13% in the median and were mostly too high, most of all in the magnets Fe and FeSn, at 1.7 and 2.6 times the measured."}, "notes": ["BoltzTraP2 interpolated the bands from 1475 irreducible k-points. The sums over the Fermi surface are at 300 K, without spin–orbit coupling. The plasma frequency is Drude's, unscreened. All electrons are taken to have one mean free path λ, which isn't calculated. Correlations that make electrons heavier are left out.", "These are the figures of the magnetic order that is given, and can change much with that order.", "The remaining notes are on the crystal's structure and ground state.", "Without a U, r²SCAN can turn an insulating sulfide or selenide with moments into a metal, as r²SCAN did GaV₄S₈ in our tests, though most such metals had no gap in HSE06 either.", "r²SCAN can give a metal moments that are too large, or that the real one lacks, and can choose the wrong order."], "structure": {"cell": {"a": 7.859, "b": 3.712, "c": 10.328, "beta": 111.88}, "sites": [["Tl", "2e", 0.0186, 0.25, 0.2974], ["Ni", "2e", 0.5195, 0.25, 0.5911], ["Mn", "2e", 0.477, 0.25, 0.1549], ["Se", "2e", 0.3208, 0.25, 0.8809], ["Se", "2e", 0.6724, 0.25, 0.4279], ["Se", "2e", 0.7294, 0.25, 0.8238]], "relaxed_in": "r²SCAN", "starting_structure": "a calculated one from the Open Quantum Materials Database"}, "values": {"plasma_frequency_eV": 1.87, "rms_fermi_velocity_1e5_m_per_s": 2.61, "resistivity_times_mean_free_path_1e-16_ohm_m2": 40.1, "lowest_plasma_frequency_eV": 1.05, "highest_plasma_frequency_eV": 2.65, "resistivity_times_mean_free_path_along_best_axis_1e-16_ohm_m2": 22.2, "resistivity_times_mean_free_path_along_worst_axis_1e-16_ohm_m2": 92.6, "spin_polarisation_of_current_percent": 53}, "ground_state": {"method": "r²SCAN", "program": "dft", "energy_above_hull_meV_per_atom": 65, "magnetic_order": "ferrimagnetic"}, "notes_on_the_results": {"notes": ["The plasma frequency is 2.65 eV along b, 1.55 at 8° from c and 1.05 at 8° from the normal to the bc plane, with a root mean square of 1.87.", "The resistivity times λ is 22.2 × 10⁻¹⁶ Ω m² along b, 52.5 at 14° from c and 92.6 at 14° from the normal to the bc plane, with a harmonic mean of 40.1.", "The mean plasma frequency is 1.64 eV for the majority spin and 0.91 eV for the minority spin, which add in squares. In these sums the two spins have 0.39 and 0.07 states per eV and atom, with root-mean-square velocities of 2.48 and 3.23 × 10⁵ m/s. With one relaxation time, the current's spin polarisation is 53%, in favour of the majority spin."]}, "run_times": {"this_property": ["r²SCAN single point with band energies, 9 runs (12 atoms, 336 k-points, spin-polarised): from 22 s (bands at 84 k-points) to 2.2 min (bands at 492 k-points) on 16 vCPUs, summing to 12 min.", "BoltzTraP2, band interpolation and Boltzmann transport, 4 runs (12 atoms, 12 bands): from 3 s (84 irreducible k-points) to 10 s (1,475 irreducible k-points) on 4 vCPUs (AMD EPYC), summing to 20 s.", "Together these used 3.2 vCPU-hours."]}}